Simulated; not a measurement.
{"what": "The passage of one Ni atom through graphene with a Stone–Wales defect.", "series": ["Metals through graphene with a Stone–Wales defect (the metal changes)", "Ni through openings in graphene (the opening changes)", "Ni through sheets with a Stone–Wales defect (the sheet changes)"], "method": "Plane-wave PAW DFT in our DFT code, with a smooth cutoff about 480 eV, Gaussian smearing of 0.05 eV, a dipole correction and a search for lower electronic states at each minimum and top. Structures, and every value that names no other method, are from r²SCAN+rVV10 on a shifted 2×2 k-mesh, at its own lattice constant. The values of HSE06+rVV10, rev-vdW-DF2, RPBE are single points at those structures, and not their own minima or saddles. HSE06's rVV10 has our DFT code's own fitted damping. RPBE has no dispersion. Each value under energies includes the change that r²SCAN+rVV10 gave on a shifted 4×4 k-mesh. The periodic cell is neutral, with one guest, and the sheet free-standing, with no substrate, metal film or field. Energies are static, with no zero-point or thermal terms, and with collinear spin and no spin–orbit coupling.", "search": "The learned potential PET-MAD-S 1.6 proposed the structures: it dropped the atom on up to ten spots of each face (or of one, where they're alike) and put it at 16 random places in the sheet, all within 2.5 Å of the defect's middle, and relaxed 14 ways through, of which 2 had their minima relaxed in DFT. The minima and tops given here were then relaxed in r²SCAN+rVV10, with every atom free and the cell fixed, the tops by a climbing elastic band. The atom was also dropped into the widest channel in r²SCAN+rVV10 itself. The path is the lowest over all those hops, which may be joined through copies by symmetry. Hops that looked far lower than the highest weren't climbed. No path was tried on which the atom stays behind in place of one of the sheet's, so a lower route may exist. The landings and the path were chosen on the coarser k-mesh. In choosing the deepest minimum, two more within 0.15 eV of the lowest were also compared on the finer one.", "lab_check": "The barriers are unchecked, as we found no measured one for a metal's passage through a known opening. Against related measurements, mostly on supported sheets or bulk crystals, r²SCAN+rVV10 missed two of our marks. Taking a top under the free atom's energy plus 0.3 eV as passable, it gave 4 of 5 reported outcomes (3 of them inferred with DFT's help), but not the only one that was blocked, Au at bilayer silica. For K on graphene it gave a binding 46% (0.46 eV) stronger, and a height just over 7% lower, than those on graphite, against marks of 25% and 7%. It met our marks on 6 bond lengths in graphene's holes (1.2% off on average; 4 are EXAFS fits of N-doped carbon powders) and on adatoms' sites and magnetism (5 of 6 right, but not Co's site).", "known_errors": "The search can miss a lower path or minimum. A second one, with other random starts and twice the effort, moved 5 of 58 random cases' barriers by over 0.1 eV: one down by 0.4 eV (53%), and four up by 8 to 14%. Another learned potential led DFT to a barrier over 0.1 eV lower in 2 of 27 (by 4 to 5%), and to such a deeper minimum in 1 of 28 (by 7% of its binding). Cells about twice as large moved 10 barriers by 0.05 eV on average (1.5% of their mean, but 45% of the smallest), and their binding energies by up to 7%, though the cases that depend most on the k-mesh weren't among them. In 4 cases VASP, on the same structures, differed by up to 0.02 eV in the barrier (at most 8%) and up to 0.13 eV in the binding energy (29% of that one).", "definitions": "A minimum counts if the guest has pulled none of the sheet's atoms from its place and lies within 3.3 Å of the defect's axis, or else only where no other was found. A landing is the lowest such one that an atom dropped from that side relaxed into, which can lie within the sheet, or at which the proposed paths stopped at over 0.5 Å from the middle on that side, if the way from there has the same top. A barrier is the path's top over that landing, so it leaves out the energy to get away again afterwards. The binding energy is the free atom's and the empty sheet's, less that of the deepest minimum that counts, which needn't lie on the path. A height is over the sheet's middle plane, as that lies about the atom. The solid metal is fcc Ni.", "empty_sheet": {"cell": "C72", "unstrained_lattice_constant_A": 2.455, "faces_are_alike": true, "widest_straight_channel_radius_to_the_nuclei_A": 1.5, "buckling_A": 1.22, "cell_moment_muB": {"r²SCAN+rVV10": 0.0, "HSE06+rVV10": 0.0, "rev-vdW-DF2": 0.0, "RPBE": 0.0}, "work_function_of_the_upper_face_eV": 4.31, "about": "This is the lowest form that was found from starts near the plain cut. One whose atoms have hopped to other sites could be lower.", "largest_move_as_the_opening_relaxed_A": 0.65}, "free_atom_moment_muB": {"r²SCAN+rVV10": 2.0, "HSE06+rVV10": 2.0, "rev-vdW-DF2": 2.0, "RPBE": 2.0}, "energies": {"barrier_from_above_eV": {"r²SCAN+rVV10": 2.88, "HSE06+rVV10": 3.54, "rev-vdW-DF2": 3.08, "RPBE": 3.24}, "binding_energy_eV": {"r²SCAN+rVV10": 1.61, "HSE06+rVV10": 1.04, "rev-vdW-DF2": 1.92, "RPBE": 1.24}, "top_over_the_free_atom_eV": {"r²SCAN+rVV10": 1.28, "HSE06+rVV10": 2.5, "rev-vdW-DF2": 1.16, "RPBE": 2.0}, "deepest_minimum_over_the_solid_metal_eV": {"r²SCAN+rVV10": 3.24}, "top_over_the_solid_metal_eV": {"r²SCAN+rVV10": 6.13}, "deepest_minimum_over_an_adatom_on_the_perfect_sheet_eV": {"r²SCAN+rVV10": -0.41, "HSE06+rVV10": -0.47, "rev-vdW-DF2": -0.41, "RPBE": -0.48}, "top_over_an_adatom_on_the_perfect_sheet_eV": {"r²SCAN+rVV10": 2.47, "HSE06+rVV10": 3.07, "rev-vdW-DF2": 2.67, "RPBE": 2.76}}, "agreement": {"barrier_from_above": "The 4 functionals span 0.66 eV (23% of r²SCAN+rVV10's value), and agree on the sign.", "binding_energy": "The 4 functionals span 0.88 eV (55% of r²SCAN+rVV10's value), and agree on the sign.", "top_over_the_free_atom": "The 4 functionals span 1.34 eV (105% of r²SCAN+rVV10's value), and agree on the sign."}, "rates": {"about": "log₁₀ of the passages a second of an atom at the upper landing, by Arrhenius's law with an assumed, and not calculated, attempt frequency of 10¹³ per second. It leaves out getting away on the far side, and the atom's leaving by easier ways.", "at_100_C": {"r²SCAN+rVV10": -25.9, "HSE06+rVV10": -34.8, "rev-vdW-DF2": -28.6, "RPBE": -30.8, "spread_in_decades": 8.9}, "at_400_C": {"r²SCAN+rVV10": -8.6, "HSE06+rVV10": -13.5, "rev-vdW-DF2": -10.1, "RPBE": -11.3, "spread_in_decades": 4.9}}, "landing_from_above": {"height_A": 1.73, "nearest_neighbours_A": {"C": [1.89, 1.96, 2.09]}, "guest_hirshfeld_moment_muB": 0.0, "guest_bader_charge_e": 0.48, "largest_move_of_a_sheet_atom_A": 0.11, "cell_moment_muB": {"r²SCAN+rVV10": 0.0, "HSE06+rVV10": 0.0, "rev-vdW-DF2": 0.0, "RPBE": 0.0}, "work_function_of_the_upper_face_eV": 3.87}, "top_of_the_path": {"height_A": 0.01, "nearest_neighbours_A": {"C": [1.72, 1.72, 1.75, 1.75]}, "guest_hirshfeld_moment_muB": 0.0, "guest_bader_charge_e": 0.64, "sheet_bonds_opened": ["C–C from 1.47 to 2.33 Å", "C–C from 1.47 to 2.33 Å"], "largest_move_of_a_sheet_atom_A": 0.68, "cell_moment_muB": {"r²SCAN+rVV10": 0.0, "HSE06+rVV10": 0.0, "rev-vdW-DF2": 0.0, "RPBE": 0.0}, "work_function_of_the_upper_face_eV": 4.3, "energy_of_bending_the_sheet_alone_eV": 7.21}, "path": {"about": "From above to below, in r²SCAN+rVV10, without the finer mesh. Energies count from the landing from above, and the images' include the smearing's entropy.", "steps": [{"minimum_eV": 0.0, "height_A": 1.73, "nearest_neighbours_A": {"C": [1.89, 1.96, 2.09]}}, {"hop": "a copy of another by symmetry", "top_eV": 2.24, "images_height_A": [1.73, 1.87, 1.97, 1.14, 0.87, 0.99], "images_eV": [0.0, 0.1, 0.64, 2.24, 1.56, 1.29], "images_cell_moment_muB": [0.0, 0.0, 0.0, 0.0, 0.0, 2.0]}, {"minimum_eV": 1.29, "height_A": 0.99, "nearest_neighbours_A": {"C": [1.83, 1.84, 1.84, 1.88]}}, {"hop": "climbed", "top_eV": 2.89, "images_height_A": [0.99, 1.39, 1.03, 0.76, 0.01, -0.81, -1.95, -1.73], "images_eV": [1.29, 1.79, 2.13, 2.08, 2.89, 1.85, 0.77, 0.0], "images_cell_moment_muB": [2.0, 0.0, 0.0, 0.0, 0.0, 0.0, 0.0, 0.0], "its_dips_relaxed": [{"minimum_eV": 1.29, "height_A": 0.99, "nearest_neighbours_A": {"C": [1.83, 1.84, 1.84, 1.88]}}]}, {"minimum_eV": 0.0, "height_A": -1.73, "nearest_neighbours_A": {"C": [1.89, 1.96, 2.09]}}], "crosses_this_far_from_the_axis_A": 1.0, "higher_paths_tops_eV": [3.2]}, "structures": {"about": "Cartesian positions in Å, from r²SCAN+rVV10, of the guest and of 24 of the sheet's atoms about its way.", "cell": [[14.728, 0.0, 0.0], [-7.364, 12.755, 0.0], [0.0, 0.0, 14.0]], "empty": ["C -0.31 -0.54 -0.22", "C 0.31 0.54 0.22", "C -1.68 2.41 0.21", "C -0.36 1.84 0.38", "C -1.77 3.87 0.25", "C 0.36 -1.84 -0.38", "C 1.68 -2.41 -0.21", "C 1.77 0.61 0.38", "C 2.93 -0.25 0.21", "C 0.72 2.67 0.61", "C 1.95 1.96 0.61", "C 0.66 4.04 0.56", "C 2.92 -1.69 0.00", "C 3.17 2.60 0.56", "C -4.24 -0.40 -0.25", "C -4.34 -1.82 -0.37", "C -3.17 -2.60 -0.55", "C -2.93 0.25 -0.21", "C -1.77 -0.61 -0.38", "C -4.18 2.41 0.00", "C -2.92 1.69 0.00", "C -0.66 -4.04 -0.55", "C -1.95 -1.96 -0.61", "C -0.72 -2.67 -0.61"], "landing_from_above": ["Ni -0.84 -0.54 1.48", "C -0.28 -0.54 -0.33", "C 0.31 0.52 0.30", "C -1.69 2.42 0.20", "C -0.37 1.84 0.42", "C -1.77 3.87 0.25", "C 0.38 -1.84 -0.49", "C 1.70 -2.41 -0.28", "C 1.78 0.60 0.45", "C 2.93 -0.26 0.23", "C 0.72 2.67 0.66", "C 1.95 1.96 0.67", "C 0.66 4.04 0.59", "C 2.92 -1.68 -0.03", "C 3.17 2.59 0.60", "C -4.24 -0.40 -0.26", "C -4.34 -1.82 -0.37", "C -3.17 -2.60 -0.54", "C -2.94 0.27 -0.23", "C -1.76 -0.60 -0.39", "C -4.18 2.42 -0.02", "C -2.92 1.70 -0.03", "C -0.66 -4.05 -0.58", "C -1.95 -1.97 -0.62", "C -0.72 -2.68 -0.67"], "top_of_the_path": ["Ni -0.90 0.51 0.01", "C 0.30 -0.68 -0.47", "C 0.74 0.08 0.47", "C -1.81 2.53 0.41", "C -0.53 2.01 0.78", "C -1.84 3.95 0.38", "C 0.51 -1.98 -0.79", "C 1.78 -2.51 -0.41", "C 1.97 0.55 0.78", "C 3.06 -0.29 0.39", "C 0.68 2.65 0.95", "C 1.95 1.94 0.96", "C 0.64 4.04 0.75", "C 2.97 -1.71 -0.01", "C 3.16 2.60 0.75", "C -4.34 -0.38 -0.38", "C -4.36 -1.81 -0.52", "C -3.18 -2.58 -0.75", "C -3.09 0.30 -0.40", "C -2.00 -0.55 -0.77", "C -4.25 2.45 0.00", "C -3.01 1.74 0.00", "C -0.67 -4.03 -0.75", "C -1.96 -1.91 -0.95", "C -0.70 -2.66 -0.97"]}, "run_times": ["relaxation with r²SCAN+rVV10 in our DFT code (2 atoms): 4 s on 8 vCPUs (AMD EPYC).", "starting structures, relaxed by the learned potential PET-MAD-S 1.6 (72 atoms): 119 s on 4 vCPUs (AMD EPYC).", "r²SCAN+rVV10 relaxations in our DFT code, with searches for lower electronic states, 14 runs (72 to 73 atoms): 77 to 515 s each on 16 vCPUs (AMD EPYC, Intel Xeon).", "a search for resting places and paths, by the learned potential PET-MAD-S 1.6 (73 atoms): 1,053 s on 8 vCPUs (AMD EPYC).", "r²SCAN+rVV10 climbing elastic band in our DFT code, with a search for lower electronic states at its top, 3 runs (73 atoms): 1,350 to 3,081 s each on 16 vCPUs (AMD EPYC, Intel Xeon).", "single points in our DFT code, with searches for lower electronic states, by r²SCAN+rVV10, rev-vdW-DF2, RPBE, 6 runs (1 to 73 atoms): 107 to 678 s each on 16 vCPUs (AMD EPYC, Intel Xeon 6975P-C).", "HSE06+rVV10 single point in our DFT code, started from r²SCAN+rVV10's, with searches for lower electronic states, 4 runs (1 to 73 atoms): 28 to 52 s each on one H200.", "single points in our DFT code, with searches for lower electronic states, by r²SCAN+rVV10 (72 atoms): 149 s on 16 vCPUs (AMD EPYC).", "r²SCAN+rVV10 relaxation of the solid metal in our DFT code (1 atoms): 8 s on 8 vCPUs (AMD EPYC)."]}